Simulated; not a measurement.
{"material": "amorphous La₂Si₂O₇", "nominal_atomic_percent": {"La": 18.18, "O": 63.64, "Si": 18.18}, "how_its_cells_were_made": "The learned potential PET-MAD-S 1.6 cooled 6 melts of about 99 atoms (starting temperature 3800 to 4200 K) at 85 to 92 K/ps, with its pressure corrected to DFT's, to 45% of their starting temperature, and then to 300 K in a few ps. VASP, in r²SCAN+rVV10 without spin, then relaxed each glass's atoms and volume at 0 K. Springs kept the hot anions from pairing. So fast a quench leaves more disorder than a real glass has, and the composition may really crystallise or unmix.", "cell": "Number 6 of 6. One cell's values scatter about the glass's.", "atoms_in_the_cell": {"La": 18, "O": 63, "Si": 18}, "structure": {"method": "A learned potential's quench, last relaxed in r²SCAN+rVV10 by our DFT code.", "cubic_cell_side_angstrom": 11.253, "positions_angstrom": {"La": [[10.51, 3.69, 3.11], [8.96, 4.39, 10.76], [8.19, 10.47, 4.36], [8.45, 4.93, 6.28], [10.78, 7.23, 1.23], [2.49, 8.55, 5.88], [1.08, 0.39, 0.09], [4.87, 5.54, 0.48], [3.2, 8.92, 1.62], [8.11, 8.24, 10.02], [3.83, 8.83, 9.3], [4.81, 0.69, 10.88], [0.31, 6.74, 8.62], [2.39, 5.81, 3.55], [3.38, 4.45, 6.88], [4.66, 0.63, 6.08], [0.07, 3.14, 8.2], [7.13, 2.17, 2.2]], "O": [[5.62, 2.87, 6.57], [2.92, 10.28, 10.98], [4.76, 10.75, 1.82], [2.47, 2.25, 7.44], [0.76, 5.02, 1.65], [4.35, 7.69, 0.03], [10.12, 3.37, 5.68], [3.73, 4.41, 2.24], [7.09, 6.81, 2.67], [6.96, 4.58, 1.3], [10.3, 8.34, 3.65], [7.06, 3.91, 8.52], [9.73, 0.21, 0.13], [1.52, 8.21, 3.4], [2.11, 2.46, 2.37], [6.19, 7.17, 5.07], [3.67, 1.83, 4.49], [6.22, 9.15, 3.39], [6.09, 10.02, 9.38], [6.08, 0.42, 4.03], [2.03, 8.26, 8.16], [9.32, 9.7, 6.1], [6.8, 10.86, 6.8], [9.24, 2.88, 1.5], [9.72, 6.71, 10.55], [10.21, 10.6, 2.71], [8.38, 11.12, 9.15], [6.04, 5.95, 7.28], [7.38, 8.1, 7.25], [9.18, 7.14, 5.7], [1.74, 11.21, 6.56], [10.94, 5.83, 4.12], [8.73, 1.54, 4.35], [3.21, 6.35, 5.59], [6.27, 1.32, 8.59], [7.84, 11.09, 2.0], [1.45, 4.88, 7.89], [6.89, 6.11, 9.89], [4.9, 2.56, 1.09], [9.74, 4.95, 8.06], [2.0, 3.86, 4.71], [1.39, 6.55, 10.95], [9.48, 2.26, 9.69], [2.82, 1.78, 0.14], [0.37, 7.58, 6.03], [0.82, 9.61, 1.58], [0.99, 0.79, 9.05], [0.64, 10.26, 4.56], [3.97, 10.09, 4.32], [9.66, 8.2, 8.27], [10.51, 0.87, 6.23], [8.0, 4.45, 3.79], [4.62, 4.89, 9.22], [9.11, 9.03, 0.78], [8.21, 2.24, 6.92], [7.32, 1.44, 11.08], [0.96, 1.55, 4.42], [0.18, 4.2, 10.43], [3.59, 0.01, 8.35], [2.74, 4.2, 0.06], [4.75, 8.38, 7.04], [4.48, 7.17, 2.9], [9.27, 5.6, 1.81]], "Si": [[1.29, 4.96, 0.1], [8.69, 1.02, 10.33], [3.29, 3.04, 1.25], [7.81, 5.35, 2.45], [6.1, 5.26, 8.79], [2.3, 2.44, 4.02], [0.27, 9.45, 3.17], [6.91, 11.02, 8.39], [5.91, 7.54, 3.51], [5.19, 10.51, 3.35], [5.98, 7.49, 6.64], [0.61, 0.35, 5.45], [9.36, 1.96, 5.75], [10.64, 7.21, 4.84], [2.2, 0.75, 7.99], [8.97, 8.37, 6.84], [6.76, 2.55, 7.64], [9.2, 10.52, 1.4]]}}, "density": {"method": "The volume that VASP's r²SCAN+rVV10 gave after the learned potential's quench.", "known_error": "It was 4% from the measured density (root mean square) in 45 oxide glasses and dense films.", "g_per_cm3": 4.68}, "thermal_conductivity": {"method": "Calculated by the harmonic theory of Allen and Feldman, in r²SCAN+rVV10 without spin, by our plane-wave PAW DFT code. That relaxed the cell's atoms again at its volume, to 0.003 eV/Å, and found its force constants by perturbation theory, at 500 eV and Γ. They were interpolated to 4×4×4 wavevectors, with the long-ranged forces of the Born charges. A mode's diffusivity sums its couplings to the others by the heat flux, and we gave that sum's delta function a Gaussian's standard deviation of 1.2 meV, which is four spacings of the lower half of the modes. The modes have Bose–Einstein statistics, and the structure is frozen at every temperature. Anharmonicity, the long free paths of sound waves, any electrons' heat and a film's interfaces are left out.", "known_error": "It usually reads low, and it failed its check on films. For about 55 bulk oxide glasses at room temperature, it gave a median 0.8 of the measured value, and 0.65 to 1.1 for eight in ten. About a quarter of those were measured as diffusivities, which we multiplied by our own heat capacities. For 19 oxide and nitride films the median was 0.8 too, but that range was 0.5 to 1.6, and it predicted the changes between one laboratory's films no better than assuming none. In–Zn and In–Ga–Zn oxides read 0.45 to 0.75, and no oxide of Hf or Zr could be checked. Other temperatures are nearly unchecked, and the cold values can be much lower still, as Si₃N₄'s was at 100 K.", "at_300_k_w_per_m_k": 0.617, "along_x_y_and_z_at_300_k_w_per_m_k": [0.555, 0.652, 0.643], "by_temperature_w_per_m_k": {"100 K": 0.33, "150 K": 0.441, "200 K": 0.52, "250 K": 0.576, "300 K": 0.617, "400 K": 0.669, "500 K": 0.7, "600 K": 0.72}}, "dielectric_response": {"method": "Perturbation theory in r²SCAN+rVV10 by our DFT code, on a shifted 2×2×2 mesh, with the ions' part from the harmonic modes at Γ. One soft mode can dominate that part in a cell.", "known_error": "These weren't themselves checked against measurements. In 356 oxide cells both constants were a median 2% above those of a method in VASP, whose static constant erred by about 25% against measured oxides. That one was 1.6 to 1.8 times too high for five of nine films with much La or Zr, and only 0.4 to 0.6 of the four highest measured constants, those of Nb₂O₅, SrTa₂O₆, LaLuO₃ and a bismuth borate.", "electronic_dielectric_constant": 3.29, "static_dielectric_constant": 12.9, "mean_born_charges_e": {"La": 3.97, "O": -2.07, "Si": 3.29}}, "run_times": ["r²SCAN+rVV10 relaxation, perturbation theory with a field and Allen–Feldman sums in our DFT code (99 atoms): 573 s on 16 vCPUs (AMD EPYC)."]}